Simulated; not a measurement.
{"formula": "C8H7N3O3S", "space_group": "P-1", "property": "effective masses", "method": {"name": "r²SCAN+rVV10 without spin–orbit coupling or phonons, as the bare bands' conductivity masses, averaged over each edge's carriers at 300 K", "program": "The DFT code and BoltzTraP2 26.3.1"}, "notes": ["A carrier's mass is the harmonic mean over directions.", "The distance to the next band is the least at one k-point, among the states within 0.1 eV of the edge.", "A density-of-states mass gives the effective density of states at 300 K, and can lie under the conductivity mass where a band isn't parabolic.", "Values are capped at 50 mₑ. A heavier mass is only rough, and the interpolation's noise can make it far too light.", "Coordinates of k are in the reciprocal axes of the conventional cell.", "The remaining notes are on the crystal's structure and ground state.", "In a crystal of molecules, the gap in r²SCAN+rVV10 was typically 35 to 45% narrower than by G₀W₀ in our tests."], "caution": "Some of these results are doubtful; see the notes after them.", "values": {"electron_mass_mₑ": 6.3, "electron_masses_by_direction_mₑ": {"at 26° from [1−11]": 3.0, "at 19° from [011]": 14, "at 10° from [110]": 15}, "electron_density_of_states_mass_mₑ": 8.3, "effective_density_of_conduction_states_at_300_K_per_cm3": 6e+20, "conduction_bottom_at": "near k = (0.41, 0.28, 0.06)", "distance_to_the_next_conduction_band_eV": 0.02, "hole_mass_mₑ": 39, "hole_masses_by_direction_mₑ": {"along b": 15, "at 10° from c": "over 50", "at 5° from the normal to the bc plane": "over 50"}, "hole_density_of_states_mass_mₑ": 23, "effective_density_of_valence_states_at_300_K_per_cm3": 2.7e+21, "valence_top_at": "zone-boundary point k = (0.5, −0.5, 0)", "distance_to_the_next_valence_band_eV": 0.0}, "structure": {"cell": {"a": 6.736, "b": 7.119, "c": 10.071, "alpha": 97.93, "beta": 105.94, "gamma": 100.29}, "sites": [["C", "2i", 0.0688, 0.4315, 0.2018], ["C", "2i", 0.1679, 0.5535, 0.347], ["C", "2i", 0.1994, 0.2526, 0.4526], ["C", "2i", 0.2258, 0.4543, 0.4694], ["C", "2i", 0.2522, 0.1663, 0.5693], ["C", "2i", 0.3069, 0.5704, 0.6047], ["C", "2i", 0.3263, 0.285, 0.7023], ["C", "2i", 0.3556, 0.4871, 0.7221], ["H", "2i", -0.0051, 0.5191, 0.131], ["H", "2i", 0.0481, 0.6972, 0.8005], ["H", "2i", 0.1371, 0.1602, 0.3489], ["H", "2i", 0.1913, 0.3806, 0.1641], ["H", "2i", 0.2327, 0.0099, 0.5554], ["H", "2i", 0.3274, 0.7267, 0.6165], ["H", "2i", 0.4131, 0.576, 0.8273], ["O", "2i", 0.2032, 0.7312, 0.3672], ["O", "2i", 0.3171, 0.9718, 0.8126], ["O", "2i", 0.3079, 0.2835, 0.9566], ["N", "2i", 0.1571, 0.9792, 0.1326], ["N", "2i", 0.2577, 0.8755, 0.1114], ["N", "2i", 0.3516, 0.7509, 0.0787], ["S", "2i", 0.3789, 0.1806, 0.8527]], "relaxed_in": "r²SCAN+rVV10", "starting_structure": "a measured one from the Crystallography Open Database"}, "ground_state": {"method": "r²SCAN+rVV10", "program": "dft", "energy_above_hull_meV_per_atom": 363, "magnetic_order": "none"}, "notes_on_the_results": {"notes": ["The conduction band comes within 0.02 eV of its bottom at the zone-boundary point k = (0.5, −0.5, 0) too.", "Holes, whose edge lies at the zone-boundary point k = (0.5, −0.5, 0): 14.6 mₑ along b, 170 at 10° from c and 570 at 5° from the normal to the bc plane, with a harmonic mean of 39.5. Their density-of-states mass, with all bands and valleys, is 22.8 mₑ. At the edge's own wavevector, the next band lies 0.03 eV lower. Among the states within 0.1 eV of the edge, that vertical distance falls to zero.", "HSE06 puts the valence top at Γ, so the holes' masses may differ from these.", "The remaining notes are on the crystal's structure and ground state.", "Its volume ends 8% smaller than in the measured structure from which it began. The calculation leaves out thermal and zero-point expansion."], "on_the_method": {"known_error": "We have no test on crystals of molecules or on bands as narrow as its electrons' and holes', whose masses depend strongly on the functional, and whose real carriers often hop as small polarons."}}, "run_times": {"this_property": ["r²SCAN+rVV10 single point with band energies, 6 runs (44 atoms, 24 k-points): from 7 s (bands at 1 k-point) to 52 s (bands at 320 k-points) on 16 vCPUs (Intel Xeon), summing to 2.6 min.", "BoltzTraP2, band interpolation and Boltzmann transport (44 atoms, 5 bands, 531 irreducible k-points): 5 s on 4 vCPUs (Intel Xeon).", "Together these used 42 vCPU-minutes."]}}